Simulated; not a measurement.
{"formula": "CsAuSe4", "space_group": "Cmcm", "property": "Mössbauer parameters", "of": {"nucleus": "197Au"}, "method": {"name": "r²SCAN+rVV10", "program": "dft", "known_error": "Those of linear gold(I) were 11 to 38% too small, and those of square-planar gold(III) up to 1.9 mm/s off, most of all where the measured one is near zero."}, "notes": ["Spin–orbit coupling is left out, which can move the gradients at and beside Au. In our tests it moved some heavy elements' by next to nothing, and Bi's in Bi₂Se₃ by over half."], "caution": "The crystal's structure or ground state is in some doubt; see the notes after the results.", "values": {"sites": {"Au": {"isomer_shift_mm_per_s": null, "quadrupole_splitting_mm_per_s": 4.05, "Vzz_1e21_V_per_m2": 38.2, "asymmetry": 0.0, "Vzz_axis": "along b"}}}, "structure": {"cell": {"a": 9.804, "b": 10.604, "c": 7.918}, "sites": [["Cs", "4c", 0, 0.1593, 0.25], ["Au", "4c", 0, 0.6182, 0.25], ["Se", "16h", 0.1792, 0.3917, 0.5202]], "relaxed_in": "r²SCAN+rVV10", "starting_structure": "a calculated one from the Alexandria database"}, "ground_state": {"method": "r²SCAN+rVV10", "program": "dft", "energy_above_hull_meV_per_atom": 64, "magnetic_order": "none"}, "notes_on_the_results": {"notes": ["The parameters are for atoms at rest. Velocities are for the γ ray of 77.3 keV. The splitting has the sign of eQVzz, for the ground level's tabulated quadrupole moment Q of +547 mb (Stone, IAEA, INDC(NDS)-0833, 2021).", "At Au the isomer shift comes out as +1.75 mm/s.", "By Löwdin's projections in the DFT code, Au's d orbitals hold 9.51 electrons, and dxy + dx²−y² − (dxz + dyz)/2 − dz² is −0.29, with z along the axis of Vzz. These counts move charge from anions to cations, so they compare only between sites with like neighbours, and to about 0.03 electron. A positive imbalance makes Vzz more positive, but uneven p orbitals, which aren't counted, often outweigh it.", "The isomer shift is against a source in Pt, from the density at the nucleus by a straight line that is fitted to the measured shifts of 12 sites. It misses those by nearly a fifth of their range, so the shift isn't given as a value.", "The remaining notes are on the crystal's structure and ground state.", "Another structure of this formula, one built by analogy with a form of CsAgSe₄, in space group P2_12_12_1, lies 33 meV per atom below the crystal.", "At its size, the gap in r²SCAN+rVV10 is typically 20 to 40% too narrow, by our tests, and can be under half the real one."]}, "run_times": {"this_property": ["r²SCAN+rVV10 single point with electric field gradients (12 atoms, 96 k-points): 45 s on 4 vCPUs (Intel Xeon).", "r²SCAN+rVV10 single point (12 atoms, 96 k-points): 57 s on 4 vCPUs (Intel Xeon).", "Together these used 6.8 vCPU-minutes."]}}